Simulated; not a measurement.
{"reaction": "TiCl3(acac) → TiCl2(acac) + Cl", "what": "Loss of Cl from (acetylacetonato)trichlorotitanium as a radical, in the gas", "ligands": {"acac": "acetylacetonato"}, "about": "Each species is calculated as one uncharged molecule in vacuum, in its lowest form found, whatever its form in a real solid, liquid or vapour. Molecules are chosen to fill series, and some have never been made.", "series": ["Loss of Cl from MCl3(acac) as a radical, in the gas", "Loss of Cl from TiCl3Z as a radical, in the gas"], "method": {"program": "The DFT code, in Gaussian basis sets, with all electrons and scalar relativity (X2C).", "structures": "Shapes, conformers and spins were searched with the learned potential OrbMol-v2. The lowest few of each spin were then relaxed in PBE0-D3(BJ), which also gave the harmonic vibrations. That used x2c-TZVPPall on C and H, and the energies' basis on other atoms.", "energies": "Single points on those structures, each with a search for lower electronic states, in x2c-TZVPPall (quadruple zeta from K on) with added diffuse functions, and with no counterpoise correction. Open shells are unrestricted, and so is a singlet where that lowers it. Each species has the spin that is lowest in ωB97M-V, which is the main method. ωB97M(2) is a double hybrid. Its second-order term can fail badly for a partly filled d shell, above all in the first row.", "CCSD(T)": "On restricted Hartree–Fock orbitals, in x2c-TZVPPall, plus MP2's change on going to x2c-QZVPPall with added diffuse functions. Hf to Hg instead have cc-pwCVTZ-PP and cc-pwCVQZ-PP, with core potentials. The valence is correlated, with any shells just under it, and the rest is frozen. It isn't extrapolated to a complete basis.", "thermal_terms": "An ideal gas at 1 bar, of rigid rotors with PBE0-D3(BJ)'s unscaled harmonic vibrations. The entropy of modes under about 100 cm⁻¹ is damped by Grimme's formula. Only one conformer counts, so entropies and free energies of floppy molecules are rough. All the methods share these terms, and the spin–orbit shift.", "charges_and_bond_orders": "Intrinsic charges and spin populations come from the DFT code's own form of intrinsic atomic orbitals, and bond orders are Wiberg–Mayer indices in similar orbitals.", "spin_orbit_coupling": "Only degenerate radicals' first-order lowering is counted, from their PBE0 orbitals, or for a free atom from the DFT code's built-in PBE atom."}, "check_against_measurements": "On 30 measured transition metals' bond enthalpies (nearly all to F, Cl or methyl, and none of them to Zr or Hf), ωB97M-V is off by a mean of 18 kJ/mol (4.8%), and passes the marks that were set beforehand. Its changes between like molecules are 23% off, and 47 of the 49 clear ones have the right sign. The other methods' mean errors are PBE0-D3(BJ) 3.7%, r²SCAN-D4 6.2%, ωB97M(2) 5.3%, CCSD(T) 3.8% on 25. CCSD(T)'s leaves out 1 case with a free Cu atom or opposed spins, withheld by a rule made after this check showed that such values can be far off.", "check_of_the_search": "Of 139 random reactions that were searched again, with 2.5 times the effort and other random starts, 0 of 263 species and 2 of 32 saddles came out over 4 kJ/mol lower. The largest fall in a barrier was 41 kJ/mol (13%). The reaction enthalpies moved by a mean of 0.1 kJ/mol (0.04%). That leaves out 1 whose repeat hadn't ended.", "products_less_reactants": {"enthalpy_at_298_K_kJ_per_mol": {"ωB97M-V": 278.7, "PBE0-D3(BJ)": 288.0, "r²SCAN-D4": 314.0, "ωB97M(2)": 304.0, "CCSD(T)": 298.4}, "agreement": "The 5 values agree on its sign. They span 35 kJ/mol, or 13% of ωB97M-V's.", "its_parts_kJ_per_mol": {"ωB97M-V electronic energy": 285.6, "spin–orbit shift": -3.7, "PBE0-D3(BJ) zero-point energy": -5.1, "heating to 298 K": 1.9}, "PBE0-D3(BJ)_entropy_at_298_K_J_per_mol_K": 134, "ωB97M-V_Gibbs_energy_at_1_bar_kJ_per_mol": {"298 K": 239, "500 K": 211, "700 K": 184}, "D3(BJ)_dispersion's_part_of_PBE0's_value_kJ_per_mol": 10.7}, "the_broken_bond_in_PBE0-D3(BJ)": {"ligand": "Cl", "distances_Å": {"Ti–Cl": 2.225}, "bond_order": 0.96, "relaxed_force_constant_N_per_m": 205, "ligand's_intrinsic_charge_e": -0.37, "ligand's_Bader_charge_e": -0.57, "electronic_energy_to_part_the_unrelaxed_fragments_kJ_per_mol": 366, "their_relaxation_afterwards_kJ_per_mol": {"the rest": -71, "the ligand": 0}}, "ceilings_on_the_rate": {"method": "A rough ceiling, as no path was searched: the equilibrium constant, times the rate at which the two products would rejoin if every collision of hard spheres 5 Å across did so, and at most kT/h. A barrier to rejoining, a change of spin or the need to line up makes the real rate lower, perhaps by powers of ten. It's the forward rate alone, in the high-pressure limit, so a small molecule at a reactor's pressure can be far slower, and a surface far faster. The rates aren't checked against measurements, and an error of 10 kJ/mol changes one 8-fold at 300 °C. The methods share their entropies, whose error can be tenfold too, and isn't in the spread.", "200 °C": {"log10_of_the_rate_per_s": {"ωB97M-V": -13.9, "PBE0-D3(BJ)": -14.9, "r²SCAN-D4": -17.8, "ωB97M(2)": -16.7, "CCSD(T)": -16.0}, "spread_across_methods_in_powers_of_ten": 3.9, "in_ωB97M-V": {"set_by": "the products' parting", "ΔH_kJ_per_mol": 279, "log10_of_the_prefactor_of_exp(−ΔH/RT)_per_s": 16.9}}, "300 °C": {"log10_of_the_rate_per_s": {"ωB97M-V": -8.5, "PBE0-D3(BJ)": -9.4, "r²SCAN-D4": -11.7, "ωB97M(2)": -10.8, "CCSD(T)": -10.3}, "spread_across_methods_in_powers_of_ten": 3.2, "in_ωB97M-V": {"set_by": "the products' parting", "ΔH_kJ_per_mol": 279, "log10_of_the_prefactor_of_exp(−ΔH/RT)_per_s": 16.9}}, "400 °C": {"log10_of_the_rate_per_s": {"ωB97M-V": -4.8, "PBE0-D3(BJ)": -5.5, "r²SCAN-D4": -7.5, "ωB97M(2)": -6.7, "CCSD(T)": -6.3}, "spread_across_methods_in_powers_of_ten": 2.7, "in_ωB97M-V": {"set_by": "the products' parting", "ΔH_kJ_per_mol": 278, "log10_of_the_prefactor_of_exp(−ΔH/RT)_per_s": 16.8}}}, "species": [{"species": "TiCl3(acac)", "name": "(acetylacetonato)trichlorotitanium", "formula": "C5H7Cl3O2Ti", "spin": "singlet", "starts_relaxed": {"by the learned potential": 24, "by DFT, until clearly higher": 2}, "in_PBE0-D3(BJ)": {"bonds_to_the_centre": [{"ligand": "Cl", "count": 2, "distances_Å": {"Ti–Cl": 2.201}, "bond_order": 1.0, "relaxed_force_constant_N_per_m": 210, "ligand's_intrinsic_charge_e": -0.34}, {"ligand": "Cl", "count": 1, "distances_Å": {"Ti–Cl": 2.225}, "bond_order": 0.96, "relaxed_force_constant_N_per_m": 205, "ligand's_intrinsic_charge_e": -0.37}, {"ligand": "acac", "count": 1, "binds": "by 2 of its 2 possible donor atoms", "distances_Å": {"Ti–O": [1.911, 2.011]}, "sum_of_those_bonds'_orders": 1.12, "ligand's_intrinsic_charge_e": -0.27}], "angles_degrees": {"Cl–Ti–Cl": [97, 116], "Cl–Ti–O": [88, 89, 121, 170], "O–Ti–O": [81]}, "centre's_charge_e": {"intrinsic": 1.32, "Bader": 2.2}, "dipole_moment_D": 7.59, "highest_filled_level_eV": -7.92, "orbital_gap_eV": 4.84, "zero_point_energy_kJ_per_mol": 308.4, "entropy_at_298_K_J_per_mol_K": 498, "strongest_harmonic_infrared_bands_[cm⁻¹,km/mol]": [[428, 128], [484, 326], [1326, 121], [1584, 535], [1653, 575]], "atoms_Å": "Ti 0.000 0.000 0.000; Cl 2.090 0.125 -0.679; Cl -1.137 1.884 0.019; Cl 0.415 -0.104 2.183; C -2.036 -3.721 -0.013; C -1.506 -2.492 -0.663; O -0.891 -1.685 0.130; C -1.665 -2.249 -2.010; C -1.152 -1.082 -2.595; C -1.319 -0.811 -4.052; O -0.531 -0.212 -1.928; H -2.548 -4.369 -0.720; H -2.720 -3.434 0.788; H -1.211 -4.263 0.454; H -2.190 -2.966 -2.622; H -0.333 -0.690 -4.504; H -1.862 -1.604 -4.560; H -1.845 0.137 -4.177"}}, {"species": "TiCl2(acac)", "name": "(acetylacetonato)dichlorotitanium", "formula": "C5H7Cl2O2Ti", "spin": "doublet", "⟨S²⟩_in_ωB97M-V": 0.755, "starts_relaxed": {"by the learned potential": 24, "by DFT, until clearly higher": 1}, "in_PBE0-D3(BJ)": {"bonds_to_the_centre": [{"ligand": "Cl", "count": 2, "distances_Å": {"Ti–Cl": 2.242}, "bond_order": 0.84, "relaxed_force_constant_N_per_m": 212, "ligand's_intrinsic_charge_e": -0.48}, {"ligand": "acac", "count": 1, "binds": "by 2 of its 2 possible donor atoms", "distances_Å": {"Ti–O": [1.894, 1.894]}, "sum_of_those_bonds'_orders": 1.31, "ligand's_intrinsic_charge_e": -0.36}], "angles_degrees": {"Cl–Ti–Cl": [113], "Cl–Ti–O": [113, 114], "O–Ti–O": [88]}, "centre's_charge_e": {"intrinsic": 1.32, "Bader": 2.0}, "centre's_intrinsic_spin_population": 0.86, "dipole_moment_D": 7.46, "highest_filled_level_eV": -5.72, "orbital_gap_eV": 3.12, "zero_point_energy_kJ_per_mol": 303.3, "entropy_at_298_K_J_per_mol_K": 467, "strongest_harmonic_infrared_bands_[cm⁻¹,km/mol]": [[455, 175], [513, 57], [1376, 208], [1461, 75], [1577, 380]], "atoms_Å": "Ti 0.000 0.000 0.000; Cl -1.449 -1.255 1.162; Cl -1.007 1.582 -1.229; C 3.514 1.137 2.037; C 2.699 0.417 1.022; O 1.435 0.651 1.050; C 3.274 -0.454 0.101; C 2.540 -1.142 -0.862; C 3.189 -2.065 -1.832; O 1.265 -1.022 -0.970; H 3.381 2.213 1.911; H 3.152 0.885 3.036; H 4.571 0.891 1.961; H 4.343 -0.603 0.134; H 4.265 -2.123 -1.683; H 2.980 -1.726 -2.849; H 2.753 -3.061 -1.731"}}, {"species": "Cl", "name": "chlorine atom", "formula": "Cl", "smiles": "[Cl]", "spin": "doublet", "⟨S²⟩_in_ωB97M-V": 0.752}], "run_times": ["search over shapes, conformers and spins, with the learned potential OrbMol-v2, 2 runs (17 to 18 atoms): 88 to 89 s each on 4 vCPUs (AMD EPYC).", "PBE0-D3(BJ) relaxations and vibrations, in the DFT code, 2 runs (17 to 18 atoms): 591 to 629 s each on 8 vCPUs (AMD EPYC).", "single points in four functionals, with PBE0's charges and bond orders, in the DFT code, 2 runs (17 to 18 atoms): 266 to 548 s each on 8 vCPUs (AMD EPYC, Intel Xeon).", "PBE0-D3(BJ) relaxations and vibrations, in the DFT code (1 atoms): 5 s on 4 vCPUs (Intel Xeon).", "single points in four functionals, with PBE0's charges and bond orders, in the DFT code (1 atoms): 7 s on 4 vCPUs (Intel Xeon).", "CCSD(T) in a triple-zeta basis, and MP2 in a quadruple-zeta one, in the DFT code, 2 runs (17 to 18 atoms): 26 to 99 s each on one H200.", "CCSD(T) in a triple-zeta basis, and MP2 in a quadruple-zeta one, in the DFT code (1 atoms): 4 s on 4 vCPUs (AMD EPYC).", "PBE0-D3(BJ) single points of the two unrelaxed fragments, in the DFT code (17 atoms): 26 s on 8 vCPUs (AMD EPYC)."]}